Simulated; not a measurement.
{"formula": "SmCo2In", "space_group": "Pmma", "property": "altermagnetism and spin splitting", "method": {"name": "r²SCAN", "program": "our DFT code", "known_error": "Its classing of a given order agreed with a second analysis for all 137 antiferromagnets in our tests, so it is as sure as the calculated order and structure."}, "notes": ["The class leaves out the moments of the 4f electrons that are held in the core, and so holds only while those have no order of their own.", "The remaining notes are on the crystal's structure and ground state.", "Sm is calculated as trivalent, with its 4f electrons held in the core, so their moment and levels are left out. Its PAW file is pslibrary's, regenerated with an added f projector that was set by agreement with VASP.", "r²SCAN puts the magnetic metals Cr, Fe and Co too low in energy beside many of their compounds, so one that has been made can seem unstable, most of all where that element is among its competing phases.", "r²SCAN can give a metal moments that are too large, or that the real one lacks, and can choose the wrong order."], "caution": "The crystal's structure or ground state is in some doubt; see the notes after the results.", "structure": {"cell": {"a": 5.05, "b": 4.01, "c": 7.398}, "sites": [["Sm", "2e", 0.25, 0, 0.2942], ["Co", "2b", 0, 0.5, 0], ["Co", "2e", 0.25, 0, 0.9221], ["In", "2f", 0.25, 0.5, 0.656]], "relaxed_in": "r²SCAN", "starting_structure": "a calculated one from the Materials Project"}, "values": {"is_altermagnet_without_4f_moments": false, "largest_spin_moment_within_a_sphere_without_4f_moments_μB": 1.93}, "ground_state": {"method": "r²SCAN", "program": "our DFT code", "energy_above_hull_meV_per_atom": 43, "magnetic_order_without_4f_moments": "antiferromagnetic", "kind_of_order_is_decided_in_this_method": false}, "notes_on_the_results": {"notes": ["In the calculated order, spins are parallel out to 6.65 Å, and opposed in all of the Co2–Co2 pairs at 6.74 Å and in none of the Co1–Co2 pairs at 7.13 Å. An element's sites are numbered as they come in the structure. The real crystal's pattern can be another.", "It isn't an altermagnet, since a translation takes one spin's atoms to the other's, which makes the two spins' bands the same at every k-point. None of the orders that were searched is one.", "The remaining notes are on the crystal's structure and ground state.", "The magnetic order is undecided, since the lowest states are too close to rank with confidence."]}}